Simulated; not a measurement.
{"formula": "C10H14Br2Ru", "space_group": "P-1", "property": "relaxed structure and formation energy", "method": {"name": "r²SCAN+rVV10", "program": "dft", "known_error": "On molecular and organic crystals with hydrogen in our tests, none with a Hubbard U, it put 14 formation energies 0.1 eV per atom below their measured enthalpies, and made volumes 5% too small, on average. Its competing phases and elements may have used any of our builds. Put on one zero, their energies agreed within 0.13 meV per atom in nine of ten, but about one magnetic run in fifty ended in another state."}, "notes": ["The hull is built from a list of measured and predicted phases of these elements, in the same method. Most of those were relaxed by a learned potential and then loosely by DFT, which in a few left the potential's cell as it was.", "In our tests the cohesive energies of 22 transition metals missed by 0.4 eV per atom on average, and a compound carries its elements' errors in proportion.", "The formation energy leaves out zero-point energy, which matters with so much hydrogen.", "The cohesive energy is relative to free atoms, and not to free molecules.", "An organic compound can lie far above the hull and still keep, since its bonds change only over high barriers.", "The groups are judged by their atoms' distances, and leave out bonds to metals.", "A label such as C1 counts that element's sites, in the structure's order.", "Our list of phases has no other structure of this formula, so none was compared.", "In a crystal of molecules, the gap in r²SCAN+rVV10 was typically 35 to 45% narrower than by G₀W₀ in our tests."], "caution": "Some of these results are doubtful; see the notes after them.", "values": {"formation_energy_eV_per_atom": -0.149, "energy_above_hull_meV_per_atom": 58, "cohesive_energy_eV_per_atom": 4.57, "band_gap_eV": 2.36, "gap_is_direct": false, "least_direct_gap_eV": 2.41, "density_g_per_cm3": 2.38, "volume_Å3_per_atom": 10.23, "magnetic_order": "none", "covalent_groups_of_non_metals_per_formula_unit": {"C10H14": 1}, "dimensions_of_bonding": 0, "is_polar": false, "nearest_neighbours_Å": {"C–H": 1.08, "C–C": 1.41, "Ru–C": 2.16, "Ru–Br": 2.53}, "neighbours": {"Ru": "6 C at 2.16 to 2.22 Å and 3 Br (1 at 2.53, 1 at 2.59 and 1 at 2.60 Å)", "C1, C4, C7 and C10": "3 H at 1.09 to 1.10 Å and 1 C at 1.49 to 1.50 Å", "C2, C5, C6 and C9": "3 C at 1.41 to 1.50 Å and 1 Ru at 2.17 to 2.22 Å", "C3 and C8": "1 H at 1.08 to 1.09 Å, 2 C at 1.41 to 1.43 Å (C–C–C 122 to 123°) and 1 Ru at 2.16 to 2.17 Å", "H1, H2, H3, H4, H5, H6, H7, H8, H9, H10, H11, H12, H13 and H14": "1 C at 1.08 to 1.10 Å", "Br1": "1 Ru at 2.53 Å", "Br2": "2 Ru at 2.59 and 2.60 Å (97° apart)"}, "shortest_distances_of_other_pairs_Å": {"Ru–Ru": 3.89}, "lowest_mixture_of_other_formulas": [{"formula": "CH4", "space_group": "I-43m", "share_of_atoms": 0.648, "formation_energy_eV_per_atom": -0.258, "structure_is_from": "the Materials Project"}, {"formula": "C", "share_of_atoms": 0.241}, {"formula": "RuBr3", "space_group": "Pmmn", "share_of_atoms": 0.099, "formation_energy_eV_per_atom": -0.405, "structure_is_from": "the Materials Project"}, {"formula": "Ru", "share_of_atoms": 0.012}], "energy_above_that_mixture_meV_per_atom": 58}, "structure": {"cell": {"a": 7.702, "b": 8.396, "c": 9.524, "alpha": 89.67, "beta": 75.18, "gamma": 68.75}, "sites": [["Ru", "2i", 0.1473, 0.48, 0.2976], ["C", "2i", 0.0362, 0.8604, 0.1679], ["C", "2i", 0.1854, 0.6893, 0.1744], ["C", "2i", 0.2179, 0.5483, 0.0772], ["C", "2i", 0.2669, 0.8118, 0.383], ["C", "2i", 0.2956, 0.6652, 0.2793], ["C", "2i", 0.3526, 0.3802, 0.0822], ["C", "2i", 0.3772, 0.2351, 0.9788], ["C", "2i", 0.4248, 0.4977, 0.2859], ["C", "2i", 0.4534, 0.3531, 0.1913], ["C", "2i", 0.4161, 0.8229, 0.7906], ["H", "2i", 0.05, 0.151, 0.9033], ["H", "2i", 0.0589, 0.0825, 0.7242], ["H", "2i", 0.1048, 0.9511, 0.1256], ["H", "2i", 0.1321, 0.5676, -0.0003], ["H", "2i", 0.1301, 0.8461, 0.4681], ["H", "2i", 0.3084, 0.2838, 0.8921], ["H", "2i", 0.3121, 0.1484, 0.0353], ["H", "2i", 0.2773, 0.8589, 0.8737], ["H", "2i", 0.2627, 0.9262, 0.3262], ["H", "2i", 0.3842, 0.778, 0.4354], ["H", "2i", 0.3867, 0.8274, 0.6845], ["H", "2i", 0.5308, 0.1612, 0.9292], ["H", "2i", 0.4985, 0.4753, 0.3713], ["H", "2i", 0.5213, 0.0818, 0.1982], ["Br", "2i", 0.0525, 0.6845, 0.752], ["Br", "2i", 0.1705, 0.3112, 0.5262]], "relaxed_in": "r²SCAN+rVV10", "before_relaxation": {"source": "a measured one from the Crystallography Open Database", "space_group": "P-1", "cell": {"a": 7.887, "b": 8.287, "c": 9.863, "alpha": 88.33, "beta": 74.51, "gamma": 69.65}, "sites": [["Ru", "2i", 0.1375, 0.4913, 0.3049], ["C", "2i", 0.0588, 0.8778, 0.1774], ["C", "2i", 0.1944, 0.7014, 0.186], ["C", "2i", 0.2172, 0.565, 0.0931], ["C", "2i", 0.2843, 0.8028, 0.3909], ["C", "2i", 0.2972, 0.6654, 0.2891], ["C", "2i", 0.3371, 0.3925, 0.098], ["C", "2i", 0.3478, 0.2543, 0.996], ["C", "2i", 0.4134, 0.4943, 0.2952], ["C", "2i", 0.4352, 0.3568, 0.2017], ["C", "2i", 0.4435, 0.8246, 0.7804], ["H", "2i", 0.017, 0.1293, 0.8824], ["H", "2i", 0.0208, 0.0764, 0.73], ["H", "2i", 0.1271, 0.952, 0.1389], ["H", "2i", 0.1507, 0.5888, 0.0255], ["H", "2i", 0.1547, 0.8639, 0.4392], ["H", "2i", 0.2734, 0.3062, 0.9328], ["H", "2i", 0.3006, 0.1717, 0.0475], ["H", "2i", 0.3236, 0.855, 0.8495], ["H", "2i", 0.3385, 0.8818, 0.3405], ["H", "2i", 0.3514, 0.7506, 0.4584], ["H", "2i", 0.4256, 0.8308, 0.6876], ["H", "2i", 0.4762, 0.1974, 0.9428], ["H", "2i", 0.4789, 0.4699, 0.3634], ["H", "2i", 0.4959, 0.0967, 0.2073], ["Br", "2i", 0.0887, 0.6331, 0.752], ["Br", "2i", 0.1476, 0.298, 0.5143]]}}, "measured": ["Measured at 298 K: a = 7.887 Å, b = 8.287 Å, c = 9.863 Å, α = 88.33°, β = 74.51° and γ = 69.65° (Espinosa-Jalapa et al., Acta Crystallographica E, 2009; COD 2224162). The relaxed volume is 4.9% smaller. In the measured cell, the relaxed fractional coordinates put the farthest atom 0.63 Å from its measured place."], "notes_on_the_results": {"notes": ["DFT reaches this structure both by itself and after a learned potential has taken the relaxation's first steps. No distortion of lower symmetry was looked for, except any that an order of spins or orbitals brings, so the crystal may be unstable against one.", "The crystal's relaxation moved far from the starting structure.", "Through its 6 C and 3 Br, Ru shares an edge with 1 Ru.", "The strongest bonds, judged by their lengths, form separate Ru₂C₂₀H₂₈Br₄ groups, and the shortest contact between those is H–H at 2.40 Å. Between atoms other than H it is C–C at 3.38 Å.", "The formation energy is relative to hcp Ru, graphite, H₂ molecules and solid Br₂.", "No moments survive from a start with parallel spins.", "The band gap is indirect, from the zone-boundary point k = (0, 0.5, 0) to the zone-boundary point k = (0.5, 0, 0.5). The least direct gap lies at the zone-boundary point k = (0.5, 0, 0.5). Here k is in the reciprocal axes of the conventional cell."]}, "run_times": {"relaxation_and_ground_state": ["The learned potential PET-MAD, first guess at the structure, which DFT may not use (54 atoms): 27 s on 4 vCPUs (Intel Xeon).", "r²SCAN+rVV10 single point, 2 runs (54 atoms, 18 k-points, spin-polarised): 11 to 14 s each on 16 vCPUs (AMD EPYC).", "r²SCAN+rVV10 relaxation, 4 runs (54 atoms): from 13 s (18 k-points, 2 steps) to 26 s (18 k-points, 14 steps) on 16 vCPUs, summing to 79 s.", "r²SCAN+rVV10 single point with band energies, 3 runs (54 atoms, 18 k-points): from 8 s (bands at 15 k-points) to 25 s (bands at 107 k-points) on 16 vCPUs (AMD EPYC), summing to 45 s.", "Together these used 42 vCPU-minutes."]}}